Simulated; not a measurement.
{"formula": "Rh5CuIn4", "space_group": "P4/mmm", "property": "band gap", "method": {"name": "HSE06, without phonons or spin–orbit coupling", "program": "dft", "known_error": "In our tests HSE06 closed several narrow gaps, of up to 0.3 eV, and an optical one of 0.75 eV. A zero can also be false where the real crystal has a lower symmetry."}, "structure": {"cell": {"a": 3.178, "c": 15.546}, "sites": [["Rh", "1a", 0, 0, 0], ["Rh", "2g", 0, 0, 0.2062], ["Rh", "2g", 0, 0, 0.4117], ["Cu", "1d", 0.5, 0.5, 0.5], ["In", "2h", 0.5, 0.5, 0.1045], ["In", "2h", 0.5, 0.5, 0.3145]], "relaxed_in": "r²SCAN", "starting_structure": "a calculated one from the Alexandria database"}, "values": {"band_gap_eV": 0.0, "band_gap_with_spin_orbit_eV": null}, "ground_state": {"method": "r²SCAN", "program": "dft", "energy_above_hull_meV_per_atom": 24, "band_gap_eV": 0.0, "magnetic_order": "none"}, "notes_on_the_results": {"notes": ["HSE06 with spin–orbit coupling wasn't run, since so plain a metal would have no gap with it either."]}, "run_times": {"this_property": ["HSE06 single point with band energies (10 atoms, 98 k-points, bands at 11 k-points): 23 s on 16 vCPUs (AMD EPYC)."]}}